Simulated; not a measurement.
{"formula": "C15H11FN2O3S", "space_group": "P-1", "property": "band gap", "method": {"name": "HSE06, without phonons or spin–orbit coupling, but for the values that name the coupling", "program": "dft", "known_error": ""}, "notes": ["HSE06's band edges were sought on its k-mesh, at points where the ground state's bands lie at or near their edges, and where its own levels pointed to a narrower gap. So a place that symmetry doesn't fix is usually taken from those bands, and is only rough.", "Coordinates of k are in the reciprocal axes of the conventional cell."], "structure": {"cell": {"a": 7.589, "b": 8.01, "c": 11.313, "alpha": 86.56, "beta": 77.49, "gamma": 79.48}, "sites": [["C", "2i", 0.0005, 0.1601, 0.3585], ["C", "2i", 0.0698, 0.8605, 0.2991], ["C", "2i", 0.0932, 0.1228, 0.7387], ["C", "2i", 0.1198, 0.9995, 0.3458], ["C", "2i", 0.1656, 0.8294, 0.6812], ["C", "2i", 0.1972, 0.2792, 0.4436], ["C", "2i", 0.2119, 0.9657, 0.7286], ["C", "2i", 0.2888, 0.9879, 0.383], ["C", "2i", 0.2945, 0.3049, 0.1011], ["C", "2i", 0.3283, 0.1254, 0.4296], ["C", "2i", 0.323, 0.72, 0.9663], ["C", "2i", 0.397, 0.2187, -0.0006], ["C", "2i", 0.3863, 0.3804, 0.1707], ["C", "2i", 0.4239, 0.6331, 0.8634], ["C", "2i", 0.4145, 0.7956, 0.0361], ["H", "2i", 0.132, 0.23, 0.774], ["H", "2i", 0.1388, 0.5154, 0.5225], ["H", "2i", 0.1619, 0.7391, 0.2949], ["H", "2i", 0.1469, 0.316, 0.1233], ["H", "2i", 0.1757, 0.7272, 0.9917], ["H", "2i", 0.3423, 0.9515, 0.7555], ["H", "2i", 0.3475, 0.3936, 0.5306], ["H", "2i", 0.3116, 0.4506, 0.2502], ["H", "2i", 0.342, 0.8643, 0.1168], ["H", "2i", 0.3845, 0.8683, 0.3723], ["H", "2i", 0.4569, 0.1223, 0.4573], ["O", "2i", 0.1311, 0.5261, 0.8374], ["O", "2i", 0.2944, 0.6782, 0.661], ["O", "2i", 0.4319, 0.3985, 0.7111], ["N", "2i", 0.0389, 0.296, 0.4078], ["N", "2i", 0.2388, 0.4141, 0.4906], ["S", "2i", 0.3112, 0.5418, 0.7712], ["F", "2i", 0.3085, 0.1468, 0.9311]], "relaxed_in": "r²SCAN+rVV10", "starting_structure": "a measured one from the Crystallography Open Database"}, "values": {"band_gap_eV": 3.42, "gap_type": "indirect, but nearly direct", "valence_top_at": "zone-boundary point k = (0.5, 0, 0)", "conduction_bottom_at": "zone-boundary point k = (0, 0.5, 0)", "least_direct_gap_eV": 3.45, "least_direct_gap_at": "near k = (0.02, −0.11, 0.17)", "band_gap_with_spin_orbit_eV": 3.42}, "ground_state": {"method": "r²SCAN+rVV10", "program": "dft", "energy_above_hull_meV_per_atom": 273, "band_gap_eV": 2.72, "magnetic_order": "none"}, "notes_on_the_results": {"notes": ["Spin–orbit coupling doesn't change the gap in r²SCAN on this structure, and so is taken not to change HSE06's.", "The remaining notes are on the crystal's structure and ground state.", "Its volume ends 7% smaller than in the measured structure from which it began. The calculation leaves out thermal and zero-point expansion."]}, "run_times": {"this_property": ["HSE06 single point with band energies (66 atoms, 18 k-points, bands at 7 k-points): 55 s on 32 vCPUs (Intel Xeon).", "r²SCAN single point, 2 runs (66 atoms): 22 s (18 k-points) and 68 s (75 k-points) on 16 vCPUs (Intel Xeon).", "r²SCAN single point with band energies, 2 runs (66 atoms, 18 k-points): 31 s (bands at 60 k-points) and 59 s (bands at 96 k-points) on 16 vCPUs (Intel Xeon).", "r²SCAN+SOC single point with band energies (66 atoms, 18 k-points, with a search for the band edges over many further k-points): 80 s on 16 vCPUs (Intel Xeon).", "Together these used 99 vCPU-minutes.", "Of these, the runs added for a study of the band edges with spin–orbit coupling (methods run: r²SCAN, r²SCAN+SOC) used 69 vCPU-minutes.", "A calculation may also rest on runs that weren't added for it."]}}